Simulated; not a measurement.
{"formula": "CsRbK2Sb2O5", "space_group": "Cm", "property": "spin–orbit splittings at the band edges", "method": {"name": "r²SCAN with spin–orbit coupling", "program": "dft", "known_error": "In our tests on 11 semiconductors with no atom heavier than tellurium, r²SCAN's split-off energies were typically 5% under the measured ones (in Carrier and Wei, arXiv:cond-mat/0403409), while its gaps are usually too narrow, and its spin splittings have had only one test against measurement (Sakano et al., arXiv:1205.3005)."}, "notes": ["The bands, and so the gap, were made self-consistent with spin–orbit coupling, with no atom moved.", "Coordinates of k are in the reciprocal axes of the conventional cell.", "The remaining notes are on the crystal's structure and ground state.", "The gap in r²SCAN is typically 20 to 30% too narrow, by our tests."], "structure": {"cell": {"a": 10.057, "b": 6.654, "c": 7.76, "beta": 98.2}, "sites": [["Cs", "2a", 0, 0, 0], ["Rb", "2a", 0.3271, 0, 0.3627], ["K", "2a", 0.6603, 0, 0.6504], ["K", "2a", 0.9942, 0, 0.5064], ["Sb", "2a", 0.3595, 0, 0.8407], ["Sb", "2a", 0.6577, 0, 0.2005], ["O", "2a", 0.5526, 0, 0.959], ["O", "4b", 0.0789, 0.2804, 0.3083], ["O", "4b", 0.3764, 0.2221, 0.6888]], "relaxed_in": "r²SCAN", "starting_structure": "a calculated one from the Open Quantum Materials Database"}, "values": {"r²SCAN_gap_without_the_coupling_eV": 3.32, "r²SCAN_gap_with_the_coupling_eV": 3.28, "valence_top_at": "Γ", "conduction_bottom_at": "near k = (0, 0.25, 0.5)", "valence_spin_splitting_meV": 0, "valence_spin_splitting_coefficient_α_eV_Å": "under 0.05", "conduction_spin_splitting_meV": 52}, "ground_state": {"method": "r²SCAN", "program": "dft", "energy_above_hull_meV_per_atom": 18, "magnetic_order": "none"}, "notes_on_the_results": {"notes": ["Without the coupling, neither edge is a threefold level that lies clear of the other bands, so no split-off energy is given.", "Spins at the valence edge: the band's two branches lie within 1 meV of each other. Near Γ they have no splitting that is linear in k, or one with a coefficient under 0.05 eV Å. The fit gives about 0.022, which is too small to be resolved here.", "Spins at the conduction edge: the band's two branches lie 52 meV apart, with their spins along [2 0 −3]. The edge is a valley away from the k-points at which time reversal makes them meet, so it has no linear coefficient. Of such points the band comes nearest to the edge at Γ, 33 meV higher, near which its branches part by 2αk, with α of 0.11 eV Å along [0 1 0], 0.07 roughly along [2 0 1], and next to nothing at right angles to both."]}, "run_times": {"this_property": ["r²SCAN+SOC single point with band energies (11 atoms, 36 k-points, with a search for the band edges over many further k-points): 48 s on 16 vCPUs (Intel Xeon)."]}}